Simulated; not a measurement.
{"formula": "Cd3V2O8", "space_group": "Cmce", "property": "effective masses", "method": {"name": "r²SCAN without spin–orbit coupling or phonons, as the bare bands' conductivity masses, averaged over each edge's carriers at 300 K", "program": "The DFT code and BoltzTraP2 26.3.1", "known_error": "In our tests against HSE06 with spin–orbit coupling, r²SCAN's mean masses were 8% off for the electrons of 12 semiconductors and 13% off for the holes of nine, which were mostly too light."}, "notes": ["A carrier's mass is the harmonic mean over directions.", "The distance to the next band is the least at one k-point, among the states within 0.1 eV of the edge.", "Coordinates of k are in the reciprocal axes of the conventional cell.", "The remaining notes are on the crystal's structure and ground state.", "In our tests on thirteen oxides of pentavalent V, the gap in r²SCAN was from 13% narrower than the measured one to 30% wider, and more often wider."], "structure": {"cell": {"a": 6.55, "b": 12.08, "c": 8.766}, "sites": [["Cd", "4a", 0, 0, 0], ["Cd", "8e", 0.25, 0.1406, 0.25], ["V", "8f", 0, 0.1175, 0.6203], ["O", "8f", 0, 0.0012, 0.7461], ["O", "8f", 0, 0.238, 0.7239], ["O", "16g", 0.2127, 0.1168, 0.5099]], "relaxed_in": "r²SCAN", "starting_structure": "a calculated one from the Alexandria database"}, "values": {"electron_mass_mₑ": 2.9, "electron_masses_by_direction_mₑ": {"along c": 2.5, "along a": 2.8, "along b": 3.5}, "electron_density_of_states_mass_mₑ": 4.2, "effective_density_of_conduction_states_at_300_K_per_cm3": 2.2e+20, "conduction_bottom_at": "near k = (0.37, 0, 0)", "distance_to_the_next_conduction_band_eV": 0.04, "hole_mass_mₑ": 1.9, "hole_masses_by_direction_mₑ": {"along a": 1.4, "along c": 1.6, "along b": 4.7}, "hole_density_of_states_mass_mₑ": 1.9, "effective_density_of_valence_states_at_300_K_per_cm3": 6.7e+19, "valence_top_at": "zone-boundary point k = (0, 1, 0)", "distance_to_the_next_valence_band_eV": 0.04}, "ground_state": {"method": "r²SCAN", "program": "dft", "energy_above_hull_meV_per_atom": 1, "magnetic_order": "none"}, "run_times": {"this_property": ["r²SCAN single point with band energies, 6 runs (26 atoms, 36 k-points): from 13 s (bands at 19 k-points) to 60 s (bands at 320 k-points) on 16 vCPUs (Intel Xeon), summing to 3.3 min.", "r²SCAN single point with band energies (26 atoms, 36 k-points, bands at 1 k-point): 20 s on 4 vCPUs (Intel Xeon).", "BoltzTraP2, band interpolation and Boltzmann transport (26 atoms, 12 bands, 483 irreducible k-points): 15 s on 4 vCPUs (AMD EPYC).", "Together these used 55 vCPU-minutes."]}}